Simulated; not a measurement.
{"material": "amorphous Ga₂₉Ge₂₉In₂₉Zn₁₃ oxide", "nominal_atomic_percent": {"Ga": 11.24, "Ge": 11.24, "In": 11.24, "O": 61.24, "Zn": 5.04}, "how_its_cells_were_made": "The learned potential PET-MAD-S 1.6 cooled 6 melts of about 98 atoms (starting temperature 3300 to 3700 K) at 73 to 81 K/ps, with its pressure corrected to DFT's, to 45% of their starting temperature, and then to 300 K in a few ps. VASP, in r²SCAN+rVV10 without spin, then relaxed each glass's atoms and volume at 0 K. Springs kept the hot anions from pairing. So fast a quench leaves more disorder than a real glass has, and the composition may really crystallise or unmix.", "cell": "Number 6 of 6. One cell's values scatter about the glass's.", "atoms_in_the_cell": {"Ga": 11, "Ge": 11, "In": 11, "O": 60, "Zn": 5}, "structure": {"method": "A learned potential's quench, last relaxed in r²SCAN+rVV10 by our DFT code.", "cubic_cell_side_angstrom": 10.839, "positions_angstrom": {"Ga": [[2.33, 2.89, 0.15], [9.09, 4.96, 3.62], [4.21, 0.84, 9.41], [1.56, 1.07, 4.6], [6.12, 9.82, 8.22], [4.7, 1.24, 4.33], [10.22, 9.97, 2.74], [4.82, 7.25, 2.22], [5.0, 2.04, 1.58], [7.75, 0.1, 4.08], [1.46, 5.86, 10.7]], "Ge": [[6.28, 2.19, 7.42], [6.86, 3.07, 4.27], [1.37, 0.26, 9.94], [3.89, 8.25, 7.11], [8.84, 4.44, 7.41], [9.7, 9.17, 10.35], [5.52, 4.98, 0.11], [8.18, 0.92, 0.65], [10.08, 0.22, 6.34], [7.82, 7.97, 3.61], [3.8, 5.75, 5.22]], "In": [[10.67, 2.38, 2.58], [0.96, 4.47, 5.46], [1.32, 8.3, 5.26], [6.01, 6.26, 7.85], [2.71, 10.08, 2.38], [9.08, 4.22, 0.02], [8.76, 7.99, 7.15], [3.51, 4.1, 8.12], [3.63, 8.37, 10.38], [2.92, 4.63, 2.6], [0.03, 6.86, 2.18]], "O": [[7.79, 8.22, 5.29], [4.53, 3.94, 1.18], [2.07, 6.25, 1.59], [1.69, 3.13, 1.82], [8.73, 6.69, 2.85], [2.53, 0.54, 8.63], [4.69, 5.02, 6.61], [4.7, 7.4, 5.79], [0.97, 0.32, 2.96], [3.91, 8.66, 1.54], [5.98, 10.72, 4.49], [8.05, 1.91, 3.86], [3.93, 0.91, 2.64], [0.53, 2.54, 4.52], [4.69, 2.21, 8.2], [0.07, 5.35, 3.72], [4.71, 9.84, 6.93], [6.89, 0.68, 8.07], [4.29, 7.38, 8.56], [9.66, 7.87, 9.23], [2.26, 10.15, 0.23], [6.12, 8.05, 3.19], [8.7, 2.11, 10.31], [4.96, 6.61, 0.5], [1.82, 7.4, 9.79], [2.38, 4.41, 9.97], [9.86, 4.23, 8.83], [2.97, 4.2, 4.63], [9.55, 0.74, 1.77], [9.51, 10.81, 4.7], [8.27, 10.27, 10.44], [1.72, 3.66, 7.27], [5.21, 4.8, 9.23], [10.36, 8.85, 1.09], [10.55, 5.69, 0.39], [0.29, 8.5, 3.48], [10.72, 7.61, 6.62], [0.92, 1.96, 10.18], [8.0, 5.97, 7.48], [7.45, 3.38, 7.8], [4.29, 6.03, 3.49], [3.83, 1.8, 0.04], [3.21, 1.2, 5.38], [5.39, 2.77, 3.36], [2.21, 6.39, 5.72], [7.42, 4.68, 4.37], [5.97, 2.34, 5.71], [8.31, 9.55, 2.88], [9.72, 4.36, 5.93], [0.94, 10.69, 5.93], [3.06, 9.26, 4.32], [2.26, 8.82, 7.21], [9.06, 10.1, 7.35], [4.95, 10.04, 9.67], [7.19, 4.86, 0.4], [10.75, 10.33, 9.43], [9.24, 3.77, 2.12], [6.56, 1.15, 1.18], [6.87, 8.22, 8.11], [10.03, 1.66, 7.37]], "Zn": [[8.83, 0.83, 8.73], [0.7, 7.77, 8.31], [5.02, 9.03, 4.59], [2.82, 10.79, 6.81], [0.39, 2.87, 8.37]]}}, "density": {"method": "The volume that VASP's r²SCAN+rVV10 gave after the learned potential's quench.", "known_error": "It was 4% from the measured density (root mean square) in 45 oxide glasses and dense films.", "g_per_cm3": 5.37}, "thermal_conductivity": {"method": "Calculated by the harmonic theory of Allen and Feldman, in r²SCAN+rVV10 without spin, by our plane-wave PAW DFT code. That relaxed the cell's atoms again at its volume, to 0.003 eV/Å, and found its force constants by perturbation theory, at 500 eV and Γ. They were interpolated to 4×4×4 wavevectors, with the long-ranged forces of the Born charges. A mode's diffusivity sums its couplings to the others by the heat flux, and we gave that sum's delta function a Gaussian's standard deviation of 1 meV, which is four spacings of the lower half of the modes. The modes have Bose–Einstein statistics, and the structure is frozen at every temperature. Anharmonicity, the long free paths of sound waves, any electrons' heat and a film's interfaces are left out.", "known_error": "It usually reads low, and it failed its check on films. For about 55 bulk oxide glasses at room temperature, it gave a median 0.8 of the measured value, and 0.65 to 1.1 for eight in ten. About a quarter of those were measured as diffusivities, which we multiplied by our own heat capacities. For 19 oxide and nitride films the median was 0.8 too, but that range was 0.5 to 1.6, and it predicted the changes between one laboratory's films no better than assuming none. In–Zn and In–Ga–Zn oxides read 0.45 to 0.75, and no oxide of Hf or Zr could be checked. Other temperatures are nearly unchecked, and the cold values can be much lower still, as Si₃N₄'s was at 100 K.", "cautions": ["Some of these results are doubtful; see the notes after them."], "at_300_k_w_per_m_k": 0.714, "along_x_y_and_z_at_300_k_w_per_m_k": [0.733, 0.678, 0.732], "by_temperature_w_per_m_k": {"100 K": 0.437, "150 K": 0.556, "200 K": 0.63, "250 K": 0.68, "300 K": 0.714, "400 K": 0.758, "500 K": 0.782, "600 K": 0.796}, "notes_on_the_results": {"cautions": ["In this cell, some interpolated modes away from Γ are imaginary, and are left out."]}}, "dielectric_response": {"method": "Perturbation theory in r²SCAN+rVV10 by our DFT code, on a shifted 2×2×2 mesh, with the ions' part from the harmonic modes at Γ. One soft mode can dominate that part in a cell.", "known_error": "These weren't themselves checked against measurements. In 356 oxide cells both constants were a median 2% above those of a method in VASP, whose static constant erred by about 25% against measured oxides. That one was 1.6 to 1.8 times too high for five of nine films with much La or Zr, and only 0.4 to 0.6 of the four highest measured constants, those of Nb₂O₅, SrTa₂O₆, LaLuO₃ and a bismuth borate.", "electronic_dielectric_constant": 3.61, "static_dielectric_constant": 11.1, "mean_born_charges_e": {"Ga": 2.92, "Ge": 3.33, "In": 3.29, "O": -1.93, "Zn": 2.17}}, "run_times": ["r²SCAN+rVV10 relaxation, perturbation theory with a field and Allen–Feldman sums in our DFT code (98 atoms): 572 s on 16 vCPUs (AMD EPYC)."]}